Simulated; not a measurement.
{"formula": "Nb2VRh9", "space_group": "P4/mmm", "property": "Bader charges", "method": {"name": "r²SCAN, with Bader's analysis of the density", "program": "our DFT code", "known_error": "In our tests on over 100 crystals, our DFT code's and VASP's mean charges of an element differed by 0.01 e in the median, and by about 0.3 e at most, in perchlorates, where our DFT code's match a calculation with all the electrons."}, "notes": ["Sites are numbered by element in the order of the structure's list, and are given only where an element's atoms differ by 0.05 e or more.", "A Bader charge is not an oxidation state: in a salt it's usually smaller, and in an alloy it also counts how the atoms share the space.", "Our own script averages the atoms' charges, and gives any maximum of the density on a bond between two like atoms of a non-metal or metalloid to those atoms.", "Electrons between the atoms, as in an electride, count as an atom's unless the density has a maximum there."], "structure": {"cell": {"a": 3.837, "c": 11.503}, "sites": [["Nb", "2g", 0, 0, 0.331], ["V", "1a", 0, 0, 0], ["Rh", "1c", 0.5, 0.5, 0], ["Rh", "2e", 0, 0.5, 0.5], ["Rh", "2h", 0.5, 0.5, 0.3311], ["Rh", "4i", 0, 0.5, 0.1605]], "relaxed_in": "r²SCAN", "starting_structure": "a calculated one from the Alexandria database"}, "values": {"mean_charges_e": {"Nb": 1.5, "V": 1.29, "Rh": -0.48}, "charges_of_unlike_sites_e": {"Rh1": -0.4, "Rh2": -0.49, "Rh3": -0.51, "Rh4": -0.47}, "mean_basin_volumes_Å3": {"Nb": 11.9, "V": 9.2, "Rh": 15.2}}, "ground_state": {"method": "r²SCAN", "program": "our DFT code", "energy_above_hull_meV_per_atom": 12, "magnetic_order": "none"}, "run_times": {"this_property": ["Our DFT code, r²SCAN single point with Bader charges (12 atoms, 486 k-points): 53 s on 4 vCPUs (Intel Xeon)."]}}